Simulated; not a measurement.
{"formula": "TiNb2Te6", "space_group": "C2/m", "property": "orbital make-up of the electronic states", "method": {"name": "r²SCAN+rVV10, with Löwdin's projections of the states", "program": "our DFT code", "known_error": "In our tests on 61 crystals, our DFT code and VASP agreed within 0.05 eV on a centre and 1 point on a share nine times in ten, but another choice of orbitals often changes a share by 10 to 60% of itself, and typically moves a centre by 0.1 eV, or by 0.3 for an early metal's d and 0.7 for a metal's p."}, "notes": ["Our DFT code projects the states on free atoms' orbitals, made orthogonal by Löwdin's method, and our own script averages over energy, so counts and shares are approximate.", "A shell's centre is the mean energy of the middle 80% of its filled states, over all its element's atoms, and its marks are the means around their 10% and 90% points. Its count includes its share of the bonds, so a formally empty shell has one too.", "Energies are from the Fermi level, and states are counted down to −17 eV. A shell may have gaps between its marks, so its centre is a mean and needn't be a level. Weight in a distant band can pull a mark far out, and the centre too.", "Densities of states are of both spins, and are converged to about 5%, except beside narrow peaks and in dips. Those at the Fermi level are averaged over about 0.1 eV, so beside a steep edge they take in its tail.", "The rest of the states lies in shells that aren't named, such as most elements' outer s, or in no orbital, as between the atoms. Most metals' empty p shells aren't projected on, so their neighbours' counts and shares take in part of that weight.", "These states are calculated without spin–orbit coupling, which would split Te 5p."], "caution": "The crystal's structure or ground state is in some doubt; see the notes after the results.", "values": {"filled_shells": {"Ti 3d": {"electrons_per_atom": 2.8, "centre_eV": -2.32, "lower_mark_eV": -5.8, "upper_mark_eV": -0.6}, "Nb 4d": {"electrons_per_atom": 4.3, "centre_eV": -2.56, "lower_mark_eV": null, "upper_mark_eV": -0.4}, "Te 5s": {"electrons_per_atom": 1.8, "centre_eV": -11.32, "lower_mark_eV": -12.2, "upper_mark_eV": -7.9}, "Te 5p": {"electrons_per_atom": 4.2, "centre_eV": -2.97, "lower_mark_eV": -4.8, "upper_mark_eV": -1.1}}, "states_at_the_fermi_level_per_eV_per_atom": 0.5, "mean_states_per_eV_per_atom_in_ranges_from_the_fermi_level": {"−1.5 to 0 eV": 0.53, "−0.3 to 0 eV": 0.54, "0 to 0.3 eV": 0.55, "0 to 1.5 eV": 0.75}, "shares_at_the_fermi_level_percent": {"Nb 4d": 51, "Te 5p": 31, "Ti 3d": 14, "Te 5s": 2, "the rest": 3}, "states_at_the_fermi_level_per_eV_per_atom_of_its_element": {"Ti 3d": 0.64, "Nb 4d": 1.15, "Te 5s": 0.012, "Te 5p": 0.23}}, "structure": {"cell": {"a": 14.992, "b": 3.722, "c": 9.413, "beta": 110.95}, "sites": [["Ti", "2a", 0, 0, 0], ["Nb", "4i", 0.3254, 0, 0.6518], ["Te", "4i", 0.0261, 0, 0.3068], ["Te", "4i", 0.3146, 0, 0.3524], ["Te", "4i", 0.3595, 0, 0.9713]], "relaxed_in": "r²SCAN+rVV10", "starting_structure": "a calculated one from the Alexandria database"}, "ground_state": {"method": "r²SCAN+rVV10", "program": "our DFT code", "energy_above_hull_meV_per_atom": 23, "magnetic_order": "ferromagnetic", "kind_of_order_is_decided_in_this_method": false}, "notes_on_the_results": {"notes": ["Part of Nb 4d lies far down, among the s bands, which pull its lower mark down to −6.8 eV, so that isn't given as a value.", "Within 1.5 eV of the Fermi level the density of states, per eV and atom and averaged over about 0.1 eV, is highest (1.35) at +1.30 eV. Within 1.5 eV of the Fermi level it is lowest (0.36) at +0.50 eV.", "The remaining notes are on the crystal's structure and ground state.", "The magnetic order is undecided, since the lowest states are too close to rank with confidence. DFT often gives a metal weak moments that the real one lacks, so this one's may not be real."]}, "run_times": {"this_property": ["Our DFT code, r²SCAN+rVV10 single point with density of states (9 atoms, 400 k-points, 2,592-point k-mesh for the density of states, spin-polarised): 3.1 min on 16 vCPUs (AMD EPYC)."]}}